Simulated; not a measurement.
{"formula": "La4Sb3Te", "space_group": "I4/mmm", "property": "orbital make-up of the electronic states", "method": {"name": "r²SCAN+rVV10, with Löwdin's projections of the states", "program": "our DFT code", "known_error": "In our tests on 61 crystals, our DFT code and VASP agreed within 0.05 eV on a centre and 1 point on a share nine times in ten, but another choice of orbitals often changes a share by 10 to 60% of itself, and typically moves a centre by 0.1 eV, or by 0.3 for an early metal's d and 0.7 for a metal's p."}, "notes": ["Our DFT code projects the states on free atoms' orbitals, made orthogonal by Löwdin's method, and our own script averages over energy, so counts and shares are approximate.", "A shell's centre is the mean energy of the middle 80% of its filled states, over all its element's atoms, and its marks are the means around their 10% and 90% points. Its count includes its share of the bonds, so a formally empty shell has one too.", "Energies are from the Fermi level, and states are counted down to −12 eV, or −17 for La 5d, Sb 5s, Sb 5p, Te 5s and Te 5p. A shell may have gaps between its marks, so its centre is a mean and needn't be a level. Weight in a distant band can pull a mark far out, and the centre too.", "Densities of states are of both spins, and are converged to about 5%, except beside narrow peaks and in dips. Those at the Fermi level are averaged over about 0.1 eV, so beside a steep edge they take in its tail.", "The rest of the states lies in shells that aren't named, such as most elements' outer s, or in no orbital, as between the atoms. Most metals' empty p shells aren't projected on, so their neighbours' counts and shares take in part of that weight.", "The d shell of La is wide enough to take in part of the neighbours' states, so its weight in the filled states and at the Fermi level can be too high.", "The f shell of La is empty in the free atom, so its count is mixed in from other states, and its weight in the filled states and at the Fermi level depends much on the projection.", "These states are calculated without spin–orbit coupling, which would split Sb 5p and Te 5p."], "values": {"filled_shells": {"La 5d": {"electrons_per_atom": 2.0, "centre_eV": null, "lower_mark_eV": null, "upper_mark_eV": -1.0}, "La 4f": {"electrons_per_atom": 0.2, "centre_eV": -1.92, "lower_mark_eV": -4.5, "upper_mark_eV": -0.5}, "Sb 5s": {"electrons_per_atom": 1.5, "centre_eV": -9.08, "lower_mark_eV": -9.4, "upper_mark_eV": -8.7}, "Sb 5p": {"electrons_per_atom": 3.7, "centre_eV": -2.26, "lower_mark_eV": -3.2, "upper_mark_eV": -1.5}, "Te 5s": {"electrons_per_atom": 1.6, "centre_eV": -11.98, "lower_mark_eV": -12.2, "upper_mark_eV": -11.8}, "Te 5p": {"electrons_per_atom": 4.4, "centre_eV": -3.74, "lower_mark_eV": -4.3, "upper_mark_eV": -2.7}}, "states_at_the_fermi_level_per_eV_per_atom": 0.29, "mean_states_per_eV_per_atom_in_ranges_from_the_fermi_level": {"−1.5 to 0 eV": 0.2, "−0.3 to 0 eV": 0.24, "0 to 0.3 eV": 0.38, "0 to 1.5 eV": 1.0}, "shares_at_the_fermi_level_percent": {"La 5d": 73, "La 4f": 11, "Sb 5p": 10, "Te 5p": 2, "the rest": 4}, "states_at_the_fermi_level_per_eV_per_atom_of_its_element": {"La 5d": 0.42, "La 4f": 0.065, "Sb 5s": 0.001, "Sb 5p": 0.074, "Te 5s": 0.001, "Te 5p": 0.038}}, "structure": {"cell": {"a": 6.511, "c": 13.018}, "sites": [["La", "4c", 0, 0.5, 0], ["La", "4e", 0, 0, 0.2466], ["Sb", "2a", 0, 0, 0], ["Sb", "4d", 0, 0.5, 0.25], ["Te", "2b", 0, 0, 0.5]], "relaxed_in": "r²SCAN+rVV10", "starting_structure": "a calculated one from the Alexandria database"}, "ground_state": {"method": "r²SCAN+rVV10", "program": "our DFT code", "energy_above_hull_meV_per_atom": 0, "magnetic_order": "none"}, "notes_on_the_results": {"notes": ["Part of La 5d lies far down, among the s bands, which pull its lower mark down to −7.5 eV, and can pull its centre too, which comes out at −2.75 eV, so neither is given as a value.", "Within 1.5 eV of the Fermi level the density of states, per eV and atom and averaged over about 0.1 eV, is highest (4.70) at the upper end of that range. Within 1.5 eV of the Fermi level it is lowest (0.031) at −0.80 eV."]}, "run_times": {"this_property": ["Our DFT code, r²SCAN+rVV10 single point with density of states (8 atoms, 6×6×6 k-mesh, 11×11×11 k-mesh for the density of states): 22 s on 16 vCPUs (AMD EPYC)."]}}